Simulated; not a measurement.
{"formula": "ZrMnAs", "space_group": "P-62m", "property": "altermagnetism and spin splitting", "method": {"name": "r²SCAN", "program": "dft", "known_error": "Its classing of a given order agreed with a second analysis for all 137 antiferromagnets in our tests, so it is as sure as the calculated order and structure."}, "notes": ["The remaining notes are on the crystal's structure and ground state.", "A non-collinear magnetic order, of which none was calculated, may be lower.", "r²SCAN can give a metal moments that are too large, or that the real one lacks, and can choose the wrong order.", "r²SCAN's large moments on Mn made several metals' volumes over 5% too large in our tests."], "caution": "The crystal's structure or ground state is in some doubt; see the notes after the results.", "values": {"is_altermagnet": false, "largest_spin_moment_within_a_sphere_μB": 3.34}, "structure": {"cell": {"a": 6.815, "c": 3.741}, "sites": [["Zr", "3f", 0.4073, 0, 0], ["Mn", "3g", 0.7533, 0, 0.5], ["As", "1a", 0, 0, 0], ["As", "2d", "1/3", "2/3", 0.5]], "relaxed_in": "r²SCAN", "starting_structure": "a calculated one from the Alexandria database"}, "ground_state": {"method": "r²SCAN", "program": "dft", "energy_above_hull_meV_per_atom": 26, "magnetic_order": "antiferromagnetic"}, "notes_on_the_results": {"notes": ["In the calculated order, spins are parallel out to 3.74 Å, and opposed in 2/3 of the Mn–Mn pairs at 4.53 Å and in none at 4.74 Å. The real crystal's pattern can be another.", "It isn't an altermagnet, since a translation takes one spin's atoms to the other's, which makes the two spins' bands the same at every k-point. None of the orders that were searched is one.", "The remaining notes are on the crystal's structure and ground state.", "In its magnetic order, a distortion strains the crystal by up to 0.3% and shifts atoms by up to 0.02 Å, which is averaged out in the structure that is given."]}}